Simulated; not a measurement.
{"case": "Cu as an interstitial at the interface of SiO₂ on Si(001), graded model", "method": "The results below are calculated by density functional theory, and not measured. Each follows the name of its functional. The learned potential PET-MAD relaxed 236 starting structures. From its lowest, the roomiest holes and displacements of the best, r²SCAN in our DFT code (PAW, 500 eV, Gaussian smearing of 0.1 eV) relaxed 47 to 0.02 eV/Å on a shifted 3×3 k-mesh, and gave the listed sites' values on 6×6. The slab has a dipole correction. Its two ends are held, at the distance that PET-MAD's relaxation or else the clean cell gave, unless r²SCAN's stress across it was over 0.3 GPa and so reset that. HSE06, also in our DFT code, ran on the whole cell at r²SCAN's structures. Its value is its difference from r²SCAN on 3×3, added to r²SCAN's. For the lower density, only each region's lowest site, and any undistorted rival of a distorted one, were relaxed again by r²SCAN in a wider cell, with spin where they had it and values on 3×3. The meshes leave a change of under about 0.03 eV between the densities unresolved. A site has spin only where a moment is given, but HSE06 also allows it on the others that have no wide gap. Nothing has spin–orbit coupling.", "check_against_measurements": "This method failed its check against measurements: at Si/SiO₂, r²SCAN missed six segregation energies from silicon's interior by 0.46 eV (root mean square), binding all five donors and acceptors 0.4 to 0.5 eV too weakly, and HSE06 did no better. Four energies that involve the oxide's interior put the dopant 2.5 to 4.6 eV too high there, and five potential steps missed measured changes in the band offset, mostly at unknown densities of dopant, by 1.06 eV, against 0.64 eV for guessing no change. No measurement tested the offsets themselves, which site is lowest, or any interface but SiO₂ on Si and on SiC.", "numerical_checks": "In 13 cases at insulators, r²SCAN single points in VASP came within 0.06 eV of our DFT code's for one segregation energy each and any shift, and a finer k-mesh moved those by up to 0.03 eV. A longer search found one lower site for that energy, of N by 0.18 eV, and a form of Se in Si that only a dense sheet can take.", "limits": "This is one ordered interface at 0 K, with one dopant atom in each cell. It has no steps, dislocations, vacancies, clusters or second phases, which can dominate a real sample, and nothing tests whether so much of the dopant would dissolve.", "interface": "Calculated figures here are r²SCAN's, unless another method is named. The slab has 30 Å of Si(001), at r²SCAN's lattice constant (a = 5.444 Å), under 15 Å of SiO₂. The oxide is one small network of SiO₄ tetrahedra, of about 2.1 g/cm³ on average, which stands in for the glass but repeats with the cell. The middle of its widest cage is about 3.1 Å from the nearest atom. No bond dangles, and hydrogen closes both outer faces. The cell has four Si atoms that bond both to O and to the semiconductor, with which they are counted. They lie over 2.4 Å of height, and of them one has one O neighbour, two have two O neighbours and one has three O neighbours. One O atom bridges two of them. It is from 256 networks that were annealed by switching bonds under a model of springs. Of the denser ones with this bonding, the learned potential PET-MAD picked and annealed four of low energy, and r²SCAN's energies chose among those. A real interface has many local structures, and this is only one. It was relaxed in r²SCAN with its top free, and its outer atoms at both ends are held from then on. Two dozen coolings of 3 ps with PET-MAD, which began at 700 to 1900 K, all returned to it.", "definitions": "The segregation energy is that of the cell with Cu on the lowest site found at the interface, less that with it on the lowest found in one side's interior, both as an interstitial. It is negative where the dopant prefers the interface, which reaches from about 3.1 Å under the boundary to 3.5 Å over it. The boundary is the height at which Si, below, meets SiO₂. The energies in sites count from that lowest site at the interface. Every cell is neutral and has one dopant, so in an interior too the dopants form a sheet. Its carriers can pass to the other side, 1 to 2 nm away, so that reference isn't a bulk crystal's at a set Fermi level. The shift, or potential step, is the rise that the dopant gives to the bands of SiO₂ against those of Si, from the electrostatic potential at each side's deep atoms. Cu was also tried in place of O or Si, with DFT only where the potential put that near the lowest. Sites that replace different atoms are compared at the chemical potentials that the crystals Si and SiO₂ set, which is the oxygen-poor limit, with silica or germania in the quartz form.", "warnings": ["Some of these results are doubtful; see the notes after them."], "dopant_density_in_1e14_per_cm2": 1.69, "segregation_energy_eV": {"from the interior of Si": {"r2SCAN": 0.01, "HSE06": null}, "from the interior of SiO₂": {"r2SCAN": null, "HSE06": null}}, "potential_step_eV": {"r2SCAN": -0.32, "HSE06": null}, "lowest_site_at_the_interface": {"relaxed_in": "r2SCAN", "place": "the interface", "sort": "as an interstitial", "height_over_the_boundary_A": -2.5, "neighbours": "6 Si at 2.39 to 2.80 Å"}, "partition_energy_eV": {"inside SiO₂ less inside Si": {"r2SCAN": null, "HSE06": null}}, "at_a_lower_density_in_r2SCAN": {"dopant_density_in_1e14_per_cm2": 0.84, "segregation_energy_eV": {"from the interior of Si": 0.02, "from the interior of SiO₂": null}, "potential_step_eV": -0.23, "neighbours_at_the_interface": "6 Si at 2.38 to 2.77 Å"}, "sites": [{"relaxed_in": "r2SCAN", "place": "the interior of Si", "sort": "as an interstitial", "height_over_the_boundary_A": -14.7, "neighbours": "10 Si at 2.41 to 2.75 Å", "counts_as_the_interface": false, "energy_eV": {"r2SCAN": -0.01}}, {"relaxed_in": "r2SCAN", "place": "the interior of Si", "sort": "as an interstitial", "height_over_the_boundary_A": -13.4, "neighbours": "10 Si at 2.41 to 2.77 Å", "counts_as_the_interface": false, "energy_eV": {"r2SCAN": -0.01, "HSE06": null}}, {"relaxed_in": "r2SCAN", "place": "the interface", "sort": "as an interstitial", "height_over_the_boundary_A": -2.8, "neighbours": "6 Si at 2.32 to 2.59 Å", "counts_as_the_interface": true, "energy_eV": {"r2SCAN": 0.3}, "potential_step_eV": {"r2SCAN": -0.15}}, {"relaxed_in": "r2SCAN", "place": "the interface", "sort": "as an interstitial", "height_over_the_boundary_A": -2.8, "neighbours": "6 Si at 2.33 to 2.52 Å", "counts_as_the_interface": true, "energy_eV": {"r2SCAN": 0.24}, "potential_step_eV": {"r2SCAN": -0.18}}, {"relaxed_in": "r2SCAN", "place": "the interface", "sort": "as an interstitial", "height_over_the_boundary_A": -2.6, "neighbours": "6 Si at 2.37 to 2.68 Å", "counts_as_the_interface": true, "energy_eV": {"r2SCAN": 0.03, "HSE06": null}, "potential_step_eV": {"r2SCAN": -0.33, "HSE06": null}}, {"relaxed_in": "r2SCAN", "place": "the interface", "sort": "as an interstitial", "height_over_the_boundary_A": -2.5, "neighbours": "6 Si at 2.39 to 2.80 Å", "counts_as_the_interface": true, "energy_eV": {"r2SCAN": 0.0, "HSE06": null}, "potential_step_eV": {"r2SCAN": -0.32, "HSE06": null}}, {"relaxed_in": "r2SCAN", "place": "the interior of SiO₂", "sort": "as an interstitial", "height_over_the_boundary_A": 6.3, "neighbours": "1 O at 2.19 Å", "moment_muB": {"r2SCAN": 0.9}, "counts_as_the_interface": false, "energy_eV": {"r2SCAN": 1.99}, "raises_the_upper_ends_levels_against_the_lowers_by_eV": {"r2SCAN": -0.57}}, {"relaxed_in": "r2SCAN", "place": "the interior of SiO₂", "sort": "in place of O", "height_over_the_boundary_A": 8.4, "neighbours": "1 O at 2.19 Å and 2 Si at 2.22 to 2.25 Å", "replaces_atom": 128, "moved_off_that_site_A": 1.0, "moment_muB": {"r2SCAN": 1.0}, "counts_as_the_interface": false, "energy_eV": {"r2SCAN": 1.86}, "raises_the_upper_ends_levels_against_the_lowers_by_eV": {"r2SCAN": -0.49}}, {"relaxed_in": "r2SCAN", "place": "the interior of SiO₂", "sort": "in place of O", "height_over_the_boundary_A": 8.6, "neighbours": "1 O at 2.08 Å and 2 Si at 2.21 to 2.26 Å", "replaces_atom": 137, "moved_off_that_site_A": 1.2, "largest_move_of_another_atom_A": 0.6, "moment_muB": {"r2SCAN": 1.0}, "counts_as_the_interface": false, "energy_eV": {"r2SCAN": 1.95}, "raises_the_upper_ends_levels_against_the_lowers_by_eV": {"r2SCAN": 0.14}}, {"relaxed_in": "r2SCAN", "place": "the interior of SiO₂", "sort": "as an interstitial", "height_over_the_boundary_A": 9.7, "neighbours": "1 O at 2.18 Å", "moment_muB": {"r2SCAN": 0.9}, "counts_as_the_interface": false, "energy_eV": {"r2SCAN": 1.97, "HSE06": null}, "raises_the_upper_ends_levels_against_the_lowers_by_eV": {"r2SCAN": -0.62}}], "change_in_an_electrons_potential_energy": {"about": "In r²SCAN, with the dopant on that lowest site: the median over the other atoms in slices of 4 Å, against the deep atoms of Si.", "height_over_the_boundary_A": [-29, -26, -22, -17, -13, -10, -7, -2, 2, 6, 10, 14], "eV": [0.0, 0.0, 0.0, 0.0, -0.02, -0.06, -0.14, -0.32, -0.32, -0.32, -0.32, -0.32]}, "why_null": ["For HSE06's segregation energy from Si, HSE06's shift, an energy in sites and a shift in sites: a run gave no sound result.", "For r²SCAN's segregation energy from SiO₂, HSE06's segregation energy from SiO₂, r²SCAN's partition energy, HSE06's partition energy and the lower density's energy from SiO₂: such values for the interior of SiO₂ missed measurements by 2.5 eV or more, so the calculated energies in the oxide are given only in sites."], "structures": {"about": "Cartesian positions in Å, both relaxed in r²SCAN. The doped one has the lowest site at the interface, and began from PET-MAD's relaxed structure. Atoms count from 1.", "cell": [[7.6995, 0.0, 0.0], [0.0, 7.6995, 0.0], [0.0, 0.0, 59.8779]], "boundary_z": 37.13, "held_atoms": [81, 82, 83, 84, 85, 86, 87, 88, 89, 90, 91, 92, 93, 94, 95, 96, 101, 103, 118, 119, 120, 121, 125, 127, 134, 141, 150, 156, 159], "clean": ["Si 2.568 6.388 47.371", "Si 4.030 1.431 51.737", "Si 6.597 5.967 43.542", "Si 6.561 5.600 51.780", "Si 5.787 2.005 34.659", "Si 5.857 5.680 34.618", "Si 1.823 2.038 34.635", "Si 1.973 5.717 34.680", "Si 5.777 3.834 33.173", "Si 5.808 0.004 33.382", "Si 1.896 0.014 33.392", "Si 1.933 3.883 33.189", "Si 3.851 3.862 31.847", "Si 3.850 0.024 32.026", "Si 0.005 7.698 31.972", "Si 0.009 3.863 31.849", "Si 3.856 1.898 30.569", "Si 3.845 5.834 30.579", "Si 0.018 1.902 30.561", "Si 7.693 5.812 30.549", "Si 5.783 1.913 29.209", "Si 5.764 5.813 29.202", "Si 1.937 1.907 29.198", "Si 1.928 5.809 29.204", "Si 5.772 3.861 27.868", "Si 5.777 0.014 27.820", "Si 1.929 0.007 27.816", "Si 1.933 3.859 27.865", "Si 3.853 3.858 26.494", "Si 3.854 0.010 26.463", "Si 0.002 0.010 26.465", "Si 0.002 3.861 26.503", "Si 3.851 1.941 25.117", "Si 3.854 5.776 25.119", "Si 0.001 1.944 25.123", "Si 0.002 5.775 25.122", "Si 5.777 1.939 23.759", "Si 5.778 5.777 23.758", "Si 1.925 1.939 23.759", "Si 1.927 5.778 23.760", "Si 5.777 3.857 22.392", "Si 5.778 0.008 22.403", "Si 1.926 0.008 22.404", "Si 1.927 3.858 22.393", "Si 3.852 3.857 21.034", "Si 3.852 0.007 21.042", "Si 0.002 0.007 21.040", "Si 0.002 3.857 21.033", "Si 3.852 1.929 19.677", "Si 3.851 5.783 19.677", "Si 0.002 1.930 19.676", "Si 0.002 5.783 19.676", "Si 5.776 1.929 18.315", "Si 5.776 5.781 18.315", "Si 1.927 1.929 18.315", "Si 1.927 5.781 18.315", "Si 5.776 3.855 16.956", "Si 5.776 0.005 16.953", "Si 1.927 0.005 16.953", "Si 1.927 3.855 16.956", "Si 3.851 3.854 15.594", "Si 3.851 0.004 15.593", "Si 0.001 0.004 15.593", "Si 0.001 3.854 15.595", "Si 3.851 1.929 14.233", "Si 3.851 5.778 14.233", "Si 0.001 1.929 14.233", "Si 0.001 5.778 14.233", "Si 5.776 1.928 12.872", "Si 5.776 5.777 12.872", "Si 1.926 1.928 12.872", "Si 1.926 5.777 12.872", "Si 5.775 3.852 11.512", "Si 5.775 0.002 11.512", "Si 1.926 0.002 11.512", "Si 1.926 3.852 11.512", "Si 3.850 3.850 10.153", "Si 3.850 0.000 10.153", "Si 0.001 0.000 10.153", "Si 0.001 3.850 10.153", "Si 3.850 1.925 8.796", "Si 3.850 5.775 8.796", "Si 0.000 1.925 8.796", "Si 0.000 5.775 8.796", "Si 5.775 1.925 7.435", "Si 5.775 5.775 7.435", "Si 1.925 1.925 7.435", "Si 1.925 5.775 7.435", "H 5.775 0.771 6.500", "H 5.775 3.079 6.500", "H 5.775 6.929 6.500", "H 5.775 4.621 6.500", "H 1.925 3.079 6.500", "H 1.925 0.771 6.500", "H 1.925 4.621 6.500", "H 1.925 6.929 6.500", "Si 0.177 2.586 46.601", "Si 3.782 2.265 35.870", "Si 1.968 2.787 40.351", "Si 0.054 5.089 35.896", "Si 3.562 6.149 51.914", "Si 5.222 1.011 42.719", "Si 6.892 2.528 52.227", "Si 1.234 5.495 49.870", "Si 0.532 6.769 38.531", "Si 7.414 2.028 38.225", "Si 2.135 0.528 42.471", "Si 7.648 2.681 35.967", "Si 1.035 5.633 41.309", "Si 4.875 1.760 39.806", "Si 5.565 3.366 44.715", "Si 3.322 1.233 48.821", "Si 3.211 3.492 46.707", "Si 3.588 7.570 38.010", "Si 0.654 2.492 49.526", "Si 0.760 7.583 45.197", "Si 3.961 5.340 35.943", "H 6.819 6.610 52.815", "H 3.142 5.327 53.054", "H 0.042 1.942 53.266", "H 2.922 2.355 52.011", "O 1.807 4.256 40.994", "O 3.630 0.902 42.907", "O 3.693 2.490 47.881", "O 3.697 7.689 52.402", "O 5.963 2.483 38.836", "O 7.405 2.079 50.753", "O 7.341 6.458 44.896", "O 5.580 4.763 43.894", "O 7.361 0.404 38.304", "O 3.516 2.643 39.888", "O 1.212 0.543 43.791", "O 2.082 7.198 38.421", "O 7.496 5.895 50.487", "O 1.323 6.080 48.367", "O 2.015 6.887 45.939", "O 6.767 3.418 45.792", "O 3.627 1.186 37.077", "O 0.258 6.149 39.990", "O 1.409 3.886 49.855", "O 2.456 6.091 50.737", "O 4.260 1.256 50.134", "O 0.161 1.038 46.144", "O 1.773 1.347 49.299", "O 3.419 5.029 47.173", "O 0.106 5.670 37.434", "O 1.650 3.222 46.357", "O 7.663 5.383 42.481", "O 4.461 0.262 39.309", "O 5.377 2.005 52.412", "O 2.099 6.760 41.785", "O 1.592 1.641 41.432", "O 5.844 7.239 42.902", "O 5.568 1.587 41.251", "O 5.809 2.067 43.785", "O 6.939 4.140 52.375", "O 3.506 7.542 48.014", "O 4.115 3.218 45.406", "O 4.997 5.633 51.344", "O 0.955 2.624 39.094", "O 4.197 6.286 37.255", "O 3.854 3.791 36.489", "O 7.491 2.657 48.172"], "doped": ["Si 2.568 6.388 47.370", "Si 4.030 1.431 51.737", "Si 6.598 5.962 43.538", "Si 6.561 5.600 51.780", "Si 5.738 2.040 34.636", "Si 5.851 5.684 34.589", "Si 1.884 2.085 34.604", "Si 2.002 5.727 34.654", "Si 5.776 3.848 33.132", "Si 5.775 -0.011 33.331", "Si 1.933 0.007 33.347", "Si 1.944 3.911 33.143", "Si 3.857 3.872 31.793", "Si 3.850 0.042 31.911", "Si 0.009 7.692 31.925", "Si 0.012 3.858 31.807", "Si 3.860 1.928 30.487", "Si 3.849 5.827 30.500", "Si 0.022 1.898 30.511", "Si 7.696 5.803 30.495", "Si 5.795 1.921 29.149", "Si 5.773 5.809 29.140", "Si 1.932 1.914 29.138", "Si 1.925 5.803 29.143", "Si 5.781 3.862 27.801", "Si 5.782 0.017 27.766", "Si 1.929 0.008 27.763", "Si 1.929 3.860 27.798", "Si 3.855 3.857 26.432", "Si 3.856 0.010 26.408", "Si 0.005 0.011 26.406", "Si 0.004 3.862 26.430", "Si 3.853 1.939 25.058", "Si 3.856 5.777 25.060", "Si 0.003 1.941 25.058", "Si 0.004 5.780 25.057", "Si 5.778 1.936 23.697", "Si 5.779 5.779 23.697", "Si 1.928 1.937 23.697", "Si 1.930 5.780 23.699", "Si 5.778 3.857 22.332", "Si 5.777 0.008 22.338", "Si 1.929 0.008 22.339", "Si 1.928 3.858 22.333", "Si 3.853 3.856 20.972", "Si 3.853 0.007 20.976", "Si 0.003 0.006 20.977", "Si 0.003 3.856 20.972", "Si 3.852 1.930 19.613", "Si 3.852 5.782 19.613", "Si 0.003 1.930 19.614", "Si 0.002 5.782 19.613", "Si 5.777 1.929 18.252", "Si 5.777 5.780 18.252", "Si 1.927 1.929 18.252", "Si 1.927 5.780 18.252", "Si 5.777 3.854 16.891", "Si 5.776 0.005 16.890", "Si 1.927 0.005 16.890", "Si 1.927 3.854 16.891", "Si 3.851 3.853 15.530", "Si 3.851 0.003 15.529", "Si 0.002 0.003 15.529", "Si 0.002 3.853 15.530", "Si 3.851 1.928 14.168", "Si 3.851 5.777 14.168", "Si 0.001 1.928 14.168", "Si 0.001 5.778 14.168", "Si 5.776 1.927 12.807", "Si 5.776 5.776 12.807", "Si 1.926 1.927 12.807", "Si 1.926 5.776 12.807", "Si 5.775 3.851 11.447", "Si 5.775 0.002 11.447", "Si 1.926 0.002 11.447", "Si 1.926 3.851 11.447", "Si 3.850 3.850 10.087", "Si 3.850 0.001 10.087", "Si 0.001 0.001 10.087", "Si 0.001 3.850 10.087", "Si 3.850 1.925 8.729", "Si 3.850 5.775 8.729", "Si 0.000 1.925 8.729", "Si 0.000 5.775 8.729", "Si 5.775 1.925 7.368", "Si 5.775 5.775 7.368", "Si 1.925 1.925 7.368", "Si 1.925 5.775 7.368", "H 5.775 0.771 6.434", "H 5.775 3.079 6.434", "H 5.775 6.929 6.434", "H 5.775 4.621 6.434", "H 1.925 3.079 6.434", "H 1.925 0.771 6.434", "H 1.925 4.621 6.434", "H 1.925 6.929 6.434", "Si 0.177 2.582 46.600", "Si 3.784 2.286 35.907", "Si 1.974 2.789 40.352", "Si 0.068 5.139 35.855", "Si 3.562 6.149 51.914", "Si 5.221 1.006 42.721", "Si 6.892 2.528 52.227", "Si 1.234 5.495 49.870", "Si 0.540 6.765 38.524", "Si 7.420 2.032 38.228", "Si 2.134 0.526 42.468", "Si 7.647 2.712 35.973", "Si 1.036 5.630 41.302", "Si 4.880 1.757 39.810", "Si 5.566 3.362 44.715", "Si 3.322 1.232 48.821", "Si 3.210 3.491 46.707", "Si 3.596 7.569 38.014", "Si 0.655 2.491 49.526", "Si 0.759 7.580 45.194", "Si 3.973 5.343 35.937", "H 6.819 6.610 52.815", "H 3.142 5.327 53.054", "H 0.042 1.942 53.266", "H 2.922 2.355 52.011", "O 1.818 4.256 40.998", "O 3.629 0.896 42.906", "O 3.694 2.490 47.881", "O 3.697 7.689 52.402", "O 5.967 2.481 38.840", "O 7.405 2.079 50.753", "O 7.341 6.453 44.893", "O 5.583 4.756 43.889", "O 7.377 0.408 38.311", "O 3.520 2.638 39.889", "O 1.210 0.538 43.787", "O 2.095 7.182 38.428", "O 7.496 5.895 50.487", "O 1.323 6.080 48.367", "O 2.015 6.886 45.937", "O 6.767 3.416 45.792", "O 3.614 1.201 37.099", "O 0.258 6.130 39.975", "O 1.408 3.885 49.855", "O 2.456 6.091 50.737", "O 4.261 1.255 50.134", "O 0.160 1.036 46.141", "O 1.774 1.347 49.301", "O 3.418 5.028 47.173", "O 0.115 5.684 37.408", "O 1.651 3.219 46.356", "O 7.665 5.382 42.476", "O 4.472 0.257 39.313", "O 5.377 2.005 52.412", "O 2.094 6.763 41.774", "O 1.592 1.643 41.431", "O 5.843 7.234 42.899", "O 5.571 1.587 41.256", "O 5.808 2.058 43.791", "O 6.939 4.140 52.375", "O 3.506 7.542 48.013", "O 4.115 3.217 45.405", "O 4.997 5.633 51.344", "O 0.959 2.634 39.094", "O 4.215 6.307 37.238", "O 3.859 3.807 36.533", "O 7.492 2.654 48.171", "Cu -0.011 0.627 34.650"]}, "notes_on_the_results": {"warnings": ["The doped cell has a partly filled band. So its step includes the band bending in Si by any carriers that balance the dopant's charge, and isn't a change in the band offset."]}, "run_times": ["r²SCAN relaxation in our DFT code, 57 runs (163 to 327 atoms): 84 to 1,487 s each on 16 vCPUs (AMD EPYC).", "search of the dopant's sites with the learned potential PET-MAD (163 atoms): 789 s on 16 vCPUs (AMD EPYC).", "r²SCAN single point in our DFT code, 24 runs (2 to 327 atoms): 4 to 457 s each on 16 vCPUs (AMD EPYC).", "r²SCAN single point in our DFT code, 5 runs (163 to 327 atoms): 320 to 536 s each on 32 vCPUs (AMD EPYC).", "HSE06 single point in our DFT code, 5 runs (163 to 164 atoms): 118 to 605 s each on 32 vCPUs (AMD EPYC).", "run in our DFT code that needed a larger machine, 2 runs (164 atoms): 762 to 1,239 s each on 32 vCPUs (AMD EPYC).", "run in our DFT code that needed a larger machine, 4 runs (164 atoms): 571 to 1,705 s each on 60 vCPUs (AMD EPYC, Intel Xeon).", "HSE06 single point in our DFT code, 3 runs (163 to 164 atoms): 116 to 346 s each on 16 vCPUs (AMD EPYC).", "run in our DFT code that needed a larger machine, 2 runs (164 atoms): 393 to 406 s each on 16 vCPUs (AMD EPYC).", "r²SCAN relaxation in our DFT code (327 atoms): 488 s on 32 vCPUs (AMD EPYC).", "r²SCAN band edges of a bulk crystal in our DFT code, 2 runs (2 atoms): 4 to 5 s each on 16 vCPUs (AMD EPYC).", "HSE06 band edges of a bulk crystal in our DFT code (2 atoms): 6 s on 16 vCPUs (AMD EPYC)."]}